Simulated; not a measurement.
{"formula": "Co3Ga", "space_group": "I4/mmm", "property": "plasma frequency and Fermi velocity", "method": {"name": "r²SCAN", "program": "The DFT code and BoltzTraP2 26.3.1", "known_error": "In our tests on 28 metals, its plasma frequencies missed the measured ones by 13% in the median and were mostly too high, most of all in the magnets Fe and FeSn, at 1.7 and 2.6 times the measured."}, "notes": ["BoltzTraP2 interpolated the bands from 380 irreducible k-points. The sums over the Fermi surface are at 300 K, without spin–orbit coupling. The plasma frequency is Drude's, unscreened. All electrons are taken to have one mean free path λ, which isn't calculated. Correlations that make electrons heavier are left out.", "These are the figures of the magnetic order that is given, and can change much with that order.", "The remaining notes are on the crystal's structure and ground state.", "r²SCAN puts the magnetic metals Cr, Fe and Co too low in energy beside many of their compounds, so one that has been made can seem unstable, most of all where that element is among its competing phases.", "r²SCAN can give a metal moments that are too large, or that the real one lacks, and can choose the wrong order."], "values": {"plasma_frequency_eV": 6.29, "rms_fermi_velocity_1e5_m_per_s": 5.52, "resistivity_times_mean_free_path_1e-16_ohm_m2": 9.1, "lowest_plasma_frequency_eV": 6.1, "highest_plasma_frequency_eV": 6.66, "resistivity_times_mean_free_path_along_best_axis_1e-16_ohm_m2": 8.66, "resistivity_times_mean_free_path_along_worst_axis_1e-16_ohm_m2": 10.1, "spin_polarisation_of_current_percent": 80}, "structure": {"cell": {"a": 3.628, "c": 7.035}, "sites": [["Co", "2a", 0, 0, 0], ["Co", "4d", 0, 0.5, 0.25], ["Ga", "2b", 0, 0, 0.5]], "relaxed_in": "r²SCAN", "starting_structure": "a calculated one from the Alexandria database"}, "ground_state": {"method": "r²SCAN", "program": "dft", "energy_above_hull_meV_per_atom": 49, "magnetic_order": "ferromagnetic"}, "notes_on_the_results": {"notes": ["The plasma frequency is 6.10 eV in the ab plane and 6.66 along c, with a root mean square of 6.29.", "The resistivity times λ is 8.66 × 10⁻¹⁶ Ω m² in the ab plane and 10.1 along c, with a harmonic mean of 9.10.", "The mean plasma frequency is 5.97 eV for the majority spin and 1.98 eV for the minority spin, which add in squares. In these sums the two spins have 0.17 and 0.41 states per eV and atom, with root-mean-square velocities of 9.65 and 2.07 × 10⁵ m/s. With one relaxation time, the current's spin polarisation is 80%, in favour of the majority spin.", "The remaining notes are on the crystal's structure and ground state.", "Another structure of this formula, one built by analogy with a form of Fe₃Ga, in space group Fm-3m, lies 38 meV per atom below the crystal."]}, "run_times": {"this_property": ["r²SCAN single point with band energies (4 atoms, 4,500 k-points, bands at 153 k-points, spin-polarised): 43 s on 4 vCPUs (AMD EPYC).", "r²SCAN single point with band energies, 2 runs (4 atoms, 4,500 k-points, spin-polarised): 12 s (bands at 380 k-points) and 18 s (bands at 320 k-points) on 16 vCPUs (AMD EPYC).", "BoltzTraP2, band interpolation and Boltzmann transport, 2 runs (4 atoms, 9 bands): 21 s (380 irreducible k-points) and 25 s (153 irreducible k-points) on 4 vCPUs (AMD EPYC).", "Together these used 14 vCPU-minutes."]}}